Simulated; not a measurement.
{"formula": "Si(CN2)2", "space_group": "Pn-3m", "property": "point defect", "of": {"defect": "Cr on Si's site"}, "method": {"name": "DD-RSH-CAM supercell at one k-point, with the atoms relaxed from where r²SCAN left them after a search in PBEsol, and corrected for its size", "program": "VASP 6.6.1, with our DFT code for the band gap and the permittivities, and pydefect 0.10.1 for the correction", "known_error": "Only four levels of V to Ni in semiconductors were checked, which were 0.5 eV from measured ones on average and up to 1.2; those tests had no relaxation in the hybrid."}, "notes": ["Only the nearest neighbours are listed, so longer bonds may be left out.", "The remaining notes are on the crystal's structure and ground state.", "The gap in r²SCAN is typically 20 to 30% too narrow, by our tests."], "caution": "Some of these results are doubtful; see the notes after them.", "values": {"host_band_gap_eV": 7.92}, "structure": {"origin_choice": 2, "cell": {"a": 6.641}, "sites": [["Si", "2a", 0.25, 0.25, 0.25], ["C", "4b", 0, 0, 0], ["N", "8e", 0.1043, 0.1043, 0.1043]], "relaxed_in": "r²SCAN", "starting_structure": "a calculated one from the Materials Project"}, "ground_state": {"method": "r²SCAN", "program": "our DFT code", "energy_above_hull_meV_per_atom": 222, "magnetic_order": "none"}, "notes_on_the_results": {"notes": ["The perfect crystal gains by a distortion that a defect or a carrier set off in the larger supercell, so it is probably unstable at 0 K, and these numbers are for the undistorted form.", "Charges from +2 to −2 were calculated, in a supercell of 56 atoms whose images lie 11.5 Å apart. There, at one mean-value k-point, away from Γ, VASP relaxed 23 defect structures with PBEsol, and then, with r²SCAN, the best at each charge that the defect held. A relaxation stops, often at its first step in the second functional, once it is predicted to gain under 4 meV more in the first or 8 meV in the second, and that gain is counted. One that runs out of steps may have up to 50 meV left. The size correction (after Kumagai and Oba) uses a static permittivity of 4.5.", "VASP then relaxed the perfect cell and five of the defect's structures in DD-RSH-CAM, on the same lattice. The perfect cell's atoms moved by up to 0.01 Å, which gained 0.19 eV, and the defect's structures were given the same moves beforehand. The valence-band top is the perfect cell's highest level, moved by r²SCAN's step from its k-point to the true top. The gap of 7.92 eV is DD-RSH-CAM's by our DFT code on r²SCAN's structure, plus the 0.01 eV by which relaxing widened it at the cell's k-point. DD-RSH-CAM's share of exact exchange falls from 100% at short range to 40% at long range, which is the inverse of the crystal's electronic permittivity, and is half way between at 0.4 Å.", "With r²SCAN, VASP also ran the states that are stable or nearly so in a larger supercell, of 126 atoms whose images lie 14.9 Å apart, but at a charge of −2, a distortion arises there by which the perfect crystal itself gains 0.06 eV. So they all keep the first cell's energies, of which that state's is less sure than usual.", "As the Fermi level rises through the gap, the defect's charge goes from +1 to 0, then −1, then −2. (+1/0) lies 1.09 eV above the valence-band top and 6.83 eV below the conduction-band bottom. (0/−1) lies 2.19 eV above the valence-band top and 5.72 eV below the conduction-band bottom. (−1/−2) lies 4.83 eV above the valence-band top and 3.09 eV below the conduction-band bottom.", "Counting from the valence-band top, the study from r²SCAN's energies, in HSE06's gap of 5.6 eV, has (+1/0) at 1.08 eV; (0/−1) at 2.42 eV; (−1/−2) at 4.06 eV. That puts (+1/0) 4.49 eV, (0/−1) 3.15 eV and (−1/−2) 1.51 eV below HSE06's conduction-band bottom.", "At a charge of +1, with one unpaired electron and 58% of the atoms' spin on one Cr, it has 4 N at 1.76 to 1.91 Å, where Si had 4 N at 1.68 Å. At a charge of 0, with two unpaired electrons and 87% of the atoms' spin on one Cr, it has 4 N at 1.79 Å, where Si had 4 N at 1.68 Å. At a charge of −1, with three unpaired electrons and 91% of the atoms' spin on one Cr, it has 4 N at 1.89 to 1.94 Å, where Si had 4 N at 1.68 Å. At a charge of −2, with four unpaired electrons and 92% of the atoms' spin on one Cr, it has 4 N at 2.06 Å, where Si had 4 N at 1.68 Å.", "The defect's own relaxation in DD-RSH-CAM gained 0.31 eV at +2, 0.91 eV at +1, 0.02 eV at 0, 0.61 eV at −1 and 0.68 eV at −2.", "At a charge of −2 the defect can capture a hole from the valence-band top, which frees 4.83 eV. The atoms then move, by 4.3 amu^½ Å in mass-weighted distance, and give 1.15 eV to phonons, so the emission peaks at 3.68 eV. Of that relaxation, 0.30 eV is the correction for the cell's size, mostly for the ions' polarisation beyond it. The motion and its forces are only those within the cell. By the forces that set off that motion, the phonons' mean energy is 132 meV, and so the Huang–Rhys factor is 8.7. That makes the band 0.92 eV wide at half its height in the cold, and 0.92 eV at 300 K. The two states' parabolas cross 2.9 eV up, which is the classical barrier to capture without light. Any error in DD-RSH-CAM's gap passes into these energies. Stiff modes rule the phonons' mean energy, and far softer ones the atoms' motion, so that Huang–Rhys factor can't be trusted. This isn't the light of a transition within Cr's own d or f shells, which wasn't calculated. This hybrid's light wasn't checked against measurement.", "At a charge of +2, −1 and −2 at least one starting structure didn't settle, or rearranged the whole cell, and is left out. Where Cr has a partly filled d or f shell, its levels are less sure, since its starting structures and spins are r²SCAN's, and a hybrid too can misplace such a shell.", "In the study in r²SCAN, the last electron at a charge of −2 is bound hardly more deeply, if at all, than one that traps itself in the perfect crystal, which gains 1.39 eV with its self-interaction avoided. So it may belong or pass to the host, and that charge may not be stable."]}, "run_times": {"this_property": ["Our DFT code, r²SCAN DFPT permittivity and Born charges with their ground state (14 atoms, 32 k-points, further k-points of its own for the field's response): 12 s on 4 vCPUs (AMD EPYC).", "Our DFT code, RPA@r²SCAN dielectric matrix at one q-point with its ground state (14 atoms, 4 k-points, 1,222 empty bands, 150 eV screening cutoff): 36 s on 16 vCPUs (AMD EPYC).", "Our DFT code, DD-RSH-CAM single point (14 atoms, 3×3×3 k-mesh): 8 s on 16 vCPUs (AMD EPYC).", "Our DFT code, DD-RSH-CAM's screened stand-in single point with band energies (14 atoms, 3×3×3 k-mesh, bands at 5 k-points): 30 s on 16 vCPUs (AMD EPYC).", "Our DFT code, r²SCAN single point (14 atoms, 32 k-points): 8 s on 4 vCPUs (Intel Xeon Platinum 8375C).", "Our DFT code, HSE06 single point with band energies (14 atoms, 3×3×3 k-mesh, bands at 5 k-points): 19 s on 16 vCPUs (AMD EPYC).", "Our DFT code, r²SCAN single point with band energies (14 atoms, 54 k-points, bands at 4 k-points): 4 s on 4 vCPUs (Intel Xeon 6975P-C).", "Our DFT code, r²SCAN DFPT Γ-point phonons, permittivity and Born charges with their ground state (14 atoms, 32 k-points, further k-points of its own for the field's response): 32 s on 4 vCPUs (Intel Xeon 6975P-C).", "pydefect, finite-size charge corrections, 31 runs: 2 to 3 s each on 4 vCPUs, summing to 77 s.", "Its runs, timed or not, include those on the perfect crystal, and the semilocal search for the defect's structures."]}}